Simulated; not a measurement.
{"formula": "K3ScCl6", "space_group": "P2_1/c", "property": "spin–orbit splittings at the band edges", "method": {"name": "r²SCAN with spin–orbit coupling", "program": "dft", "known_error": "In our tests on 11 semiconductors with no atom heavier than tellurium, r²SCAN's split-off energies were typically 5% under the measured ones (in Carrier and Wei, arXiv:cond-mat/0403409), while its gaps are usually too narrow, and its spin splittings have had only one test against measurement (Sakano et al., arXiv:1205.3005)."}, "notes": ["The bands, and so the gap, were made self-consistent with spin–orbit coupling, with no atom moved.", "The crystal has an inversion, which with time reversal keeps every level twofold, so no band's spins are split.", "The remaining notes are on the crystal's structure and ground state.", "The gap of a halide in r²SCAN+rVV10 is typically 25 to 35% too narrow, by our tests."], "values": {"r²SCAN_gap_without_the_coupling_eV": 4.44, "r²SCAN_gap_with_the_coupling_eV": 4.43, "valence_top_at": "Γ", "conduction_bottom_at": "Γ", "valence_spin_splitting_meV": 0, "valence_spin_splitting_coefficient_α_eV_Å": 0, "conduction_spin_splitting_meV": 0, "conduction_spin_splitting_coefficient_α_eV_Å": 0}, "structure": {"cell": {"a": 12.721, "b": 7.522, "c": 12.113, "beta": 109.75}, "sites": [["K", "4e", 0.1072, -0.0287, 0.3726], ["K", "4e", 0.3162, 0.5575, 0.2661], ["K", "4e", 0.3197, 0.0765, 0.1096], ["Sc", "2a", 0, 0, 0], ["Sc", "2d", 0.5, 0, 0.5], ["Cl", "4e", 0.1042, 0.2156, 0.5852], ["Cl", "4e", 0.1065, 0.5214, 0.3639], ["Cl", "4e", 0.1431, 0.6781, 0.646], ["Cl", "4e", 0.3415, 0.1991, 0.3915], ["Cl", "4e", 0.3565, 0.7192, 0.0056], ["Cl", "4e", 0.4992, 0.6329, 0.8099]], "relaxed_in": "r²SCAN+rVV10", "starting_structure": "a calculated one from the Materials Project"}, "ground_state": {"method": "r²SCAN+rVV10", "program": "dft", "energy_above_hull_meV_per_atom": 0, "magnetic_order": "none"}, "notes_on_the_results": {"notes": ["Without the coupling, neither edge is a threefold level that lies clear of the other bands, so no split-off energy is given."]}, "run_times": {"this_property": ["r²SCAN single point, 2 runs (40 atoms): 10 s (12 k-points) and 20 s (36 k-points) on 16 vCPUs (AMD EPYC).", "r²SCAN single point with band energies, 2 runs (40 atoms, 12 k-points): 10 s (bands at 5 k-points) and 37 s (bands at 56 k-points) on 16 vCPUs (AMD EPYC).", "r²SCAN+SOC single point with band energies (40 atoms, 12 k-points, with a search for the band edges over many further k-points): 52 s on 16 vCPUs (AMD EPYC).", "Together these used 34 vCPU-minutes."]}}